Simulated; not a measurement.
{"material": "amorphous SiO₂/largely crystalline HfO₂ with an oxide layer of 50% Ag and 50% Lu, at 10.9×10¹⁴ cations/cm²", "family": "thinner and thicker dipole layers between amorphous silica and largely crystalline hafnia", "design": {"dopant": "Lu", "codopant": "Ag", "share": 50, "cations": 12}, "added_cations_1e14_per_cm2": {"Ag": 5.44, "Lu": 5.44}, "method": "Learned potentials made this structure. NEP89 quenched the two films, and PET-MAD relaxed them, and then, with every mass set to 25 u, melted the middle of the stack at 5000 K, held it at 3200 K for 4.5 ps, cooled it to 1400 K in 9 ps and then to 100 K, and relaxed it. r²SCAN at 500 eV (PAW, Γ point, dipole correction) then relaxed it for up to 12 steps, towards 0.12 eV/Å. Atoms tagged 0 stayed where the potentials put them, and those tagged 2 moved as one body. The undoped stacks' and crystalline oxides' values were calculated beforehand in the DFT code, with the same PAW files. A threshold shift is the vacuum step of a blank, which is the same stack with a layer of HfO₂, less this stack's. The blank's layer has as many cations as this one. What HSE06 adds to the blank is taken from a blank with eight. No cell was tested for whether bonds still join the silica to the hafnia.", "check_against_measurements": "At this dose the method failed its check. With La, Al and Y, mean shifts from the blank were 0.37 V off, where predicting no shift gives 0.29, though the three came out in the measured order. From the stack with no layer, which wasn't the check's zero, they were 0.20 V off. The measured values were interpolated or scaled from other doses, and the other elements and quantities are unchecked at this one. No measured shift was compared for Ag. No measured shift was compared for Lu.", "limits": "There is no silicon channel, gate metal or fixed charge, and the layer was put at the interface by hand. The potentials have no explicit long-range electrostatics. PET-MAD's energies favour large dipoles more than r²SCAN's do, so it probably exaggerates differences between layers. The slab's free faces can set its gap. The melt's height is fixed by an assumed volume for each oxide, which the added thickness mostly repeats.", "note": "This is one small glass. Its step scatters from glass to glass by 0.6 to 1.2 V, depending on the layer, so only the mean of many is a prediction. A state's shares are as the DFT code divides it among the atoms, and another division would give other shares.", "zero_of_the_shifts": "The blank only adds HfO₂ to HfO₂, which should shift nothing, yet its vacuum step lies 0.41 ± 0.05 V from that of the stack with no layer, for an unknown cause. So the zero of these shifts is unsure by about that much, and those from the blank were mostly more negative than the measured ones.", "threshold_shift_of_all_cells_V": {"mean": -1.001, "standard_error": 0.092, "cells": 122, "mean_from_the_stack_with_no_layer": -0.573}, "r2SCAN": {"vacuum_step_hafnia_less_silica_eV": -1.912, "slab_gap_eV": 2.773, "highest_filled_state_shares": {"O": 0.49, "Si": 0.0, "Hf": 0.01, "Lu": 0.03, "Ag": 0.46}, "lowest_empty_state_shares": {"O": 0.45, "Si": 0.01, "Hf": 0.06, "Lu": 0.06, "Ag": 0.41}, "threshold_shift_V": 0.66, "largest_force_left_eV_per_angstrom": 0.116, "dopants": {"Ag": {"effective_coordination_number": 3.05, "oxygen_bond_angstrom": 2.284, "share_of_its_oxygens_on_Si": 0.44, "share_of_its_oxygens_on_Hf": 0.44}, "Lu": {"effective_coordination_number": 4.39, "oxygen_bond_angstrom": 2.168, "share_of_its_oxygens_on_Si": 0.45, "share_of_its_oxygens_on_Hf": 0.4}}, "Si_O_Si_bridges": 43, "oxygens_on_one_Si": 10, "O_O_bonds": 0}, "structure_from_the_learned_potentials": {"cell_angstrom": [10.5, 10.5, 30.0], "elements": "O O O O Si O O Si Si Si O O Si O O O O Si Si O O O O O Si Si O Si O O O O O Si Si Si O Si Si Si Si O O O O O O Si O O O O O O O O O O Si Si Si O O Si O O Si O O O Si O O O Hf O O Hf O O O Hf O O Hf O Hf Hf O O O O Hf Hf Hf O O O Hf Hf O O O O O O O Hf Hf Hf Hf O O Hf Hf O O O O Hf O O Hf Hf O Hf O Hf O O O Hf O O O O O O Hf O O O O O Lu O Ag Ag Ag O O Ag O Ag Ag O Lu Lu O O O O Lu Lu O O Lu O", "tags": "010010111110011101101110100110101000000001110010011010100001000001101110212112121222212221121112211222222211111112221111121121121212121222221211111111111111111111111111", "positions_angstrom": [[6.782, 2.084, 7.517], [9.253, 8.16, 10.716], [2.41, 1.189, 8.315], [6.141, 0.869, 5.278], [3.936, 7.968, 13.427], [6.708, 7.78, 6.546], [4.501, 7.646, 11.934], [10.385, 2.042, 10.934], [10.153, 4.918, 9.794], [5.332, 10.481, 13.965], [3.317, 3.675, 12.829], [4.824, 8.987, 5.399], [7.979, 6.825, 6.964], [5.438, 2.537, 11.846], [4.713, 6.284, 9.642], [10.079, 3.309, 9.991], [10.348, 5.186, 8.199], [2.412, 0.526, 9.804], [8.286, 7.156, 9.883], [9.706, 1.882, 7.92], [1.375, 1.369, 10.765], [9.207, 6.844, 13.05], [0.218, 9.076, 12.737], [5.014, 4.557, 7.715], [5.25, 1.064, 11.206], [10.426, 5.354, 6.584], [1.465, 5.712, 6.132], [1.117, 9.299, 14.076], [2.073, 9.47, 9.412], [2.702, 5.34, 8.41], [0.492, 5.394, 11.073], [10.083, 3.88, 6.028], [10.086, 2.464, 12.47], [9.359, 0.531, 8.754], [7.016, 2.098, 5.905], [4.957, 0.007, 6.006], [5.346, 5.989, 5.456], [6.513, 0.741, 8.374], [1.21, 9.049, 8.038], [5.143, 7.518, 6.066], [9.977, 2.309, 6.374], [6.824, 7.28, 10.646], [9.101, 2.977, 16.348], [0.97, 0.327, 14.615], [9.336, 6.486, 6.089], [7.905, 10.429, 8.393], [3.767, 0.644, 10.682], [2.366, 6.455, 7.283], [0.948, 1.643, 6.039], [5.765, 0.072, 12.372], [6.172, 1.031, 9.897], [7.331, 5.355, 7.153], [0.766, 4.66, 14.255], [8.602, 1.874, 5.565], [3.982, 3.818, 10.194], [1.222, 7.476, 7.828], [6.362, 3.542, 5.504], [3.753, 7.246, 6.929], [2.174, 0.802, 6.719], [5.394, 6.612, 11.05], [5.979, 4.816, 6.434], [10.334, 9.829, 8.313], [5.356, 10.391, 7.603], [4.13, 4.898, 9.031], [1.809, 9.721, 6.69], [5.171, 8.781, 14.154], [4.488, 3.85, 11.777], [3.577, 0.885, 5.898], [9.398, 0.877, 10.338], [5.441, 5.212, 11.911], [9.346, 8.306, 12.339], [8.545, 7.534, 8.284], [7.774, 5.647, 22.896], [8.027, 4.456, 18.893], [2.522, 6.766, 23.192], [2.518, 9.482, 20.462], [9.551, 7.016, 21.062], [9.524, 1.514, 23.194], [6.03, 9.559, 20.96], [7.771, 8.173, 22.704], [2.606, 8.884, 13.504], [4.272, 4.182, 24.292], [4.264, 2.926, 22.709], [6.022, 8.139, 24.655], [2.521, 1.517, 23.194], [7.701, 9.712, 19.009], [6.024, 6.765, 23.187], [4.271, 9.431, 24.29], [2.524, 5.332, 24.722], [7.797, 6.968, 19.154], [9.519, 1.713, 21.015], [0.769, 8.172, 22.706], [7.771, 8.361, 20.6], [8.164, 4.758, 16.61], [4.394, 3.024, 20.556], [6.025, 5.33, 24.716], [0.77, 2.923, 22.711], [4.729, 9.62, 18.748], [6.072, 0.427, 19.454], [6.023, 1.515, 23.192], [9.523, 2.887, 24.664], [2.52, 8.139, 24.662], [6.022, 0.079, 24.719], [2.523, 0.081, 24.72], [4.272, 0.4, 22.9], [7.772, 2.923, 22.708], [3.902, 4.56, 19.413], [9.607, 5.74, 19.419], [7.817, 3.148, 20.538], [0.646, 3.002, 20.531], [4.328, 8.43, 20.466], [2.498, 5.875, 17.044], [9.636, 5.927, 17.284], [0.772, 9.428, 24.291], [7.773, 9.427, 24.289], [9.523, 0.078, 24.721], [1.004, 4.699, 19.461], [0.647, 7.362, 18.907], [7.974, 8.083, 16.116], [9.354, 0.497, 19.217], [9.718, 9.516, 20.526], [7.773, 0.398, 22.902], [2.552, 5.969, 18.961], [6.058, 5.746, 19.254], [9.521, 8.136, 24.658], [0.898, 8.357, 20.653], [2.512, 2.235, 20.973], [7.774, 4.181, 24.289], [6.05, 1.755, 21.084], [9.521, 5.33, 24.718], [6.035, 7.036, 21.011], [0.773, 4.179, 24.295], [4.727, 1.914, 18.913], [6.021, 2.89, 24.66], [9.507, 4.255, 20.885], [0.773, 0.396, 22.901], [0.774, 5.645, 22.902], [2.521, 2.89, 24.666], [9.524, 6.764, 23.189], [4.264, 8.175, 22.706], [4.402, 7.023, 18.991], [4.271, 5.649, 22.901], [7.734, 1.735, 19.052], [0.389, 1.915, 18.782], [1.752, 6.156, 15.163], [0.729, 8.163, 15.244], [4.91, 5.998, 15.87], [3.557, 2.347, 17.237], [6.112, 8.785, 17.097], [8.654, 5.581, 10.085], [2.037, 2.572, 15.895], [8.657, 0.755, 13.14], [6.466, 0.22, 15.058], [7.7, 1.665, 15.657], [2.446, 0.586, 18.971], [6.111, 4.273, 20.657], [9.845, 8.15, 16.956], [9.903, 4.792, 12.82], [8.119, 9.076, 13.054], [3.986, 0.83, 14.151], [2.511, 6.955, 20.966], [7.88, 5.342, 14.78], [7.416, 7.419, 14.286], [2.373, 2.115, 13.9], [10.092, 10.255, 17.477], [3.64, 6.624, 14.269], [0.281, 1.643, 16.498], [6.247, 5.266, 17.277]]}, "structure_after_r2SCAN": {"cell_angstrom": [10.5, 10.5, 30.0], "elements": "O O O O Si O O Si Si Si O O Si O O O O Si Si O O O O O Si Si O Si O O O O O Si Si Si O Si Si Si Si O O O O O O Si O O O O O O O O O O Si Si Si O O Si O O Si O O O Si O O O Hf O O Hf O O O Hf O O Hf O Hf Hf O O O O Hf Hf Hf O O O Hf Hf O O O O O O O Hf Hf Hf Hf O O Hf Hf O O O O Hf O O Hf Hf O Hf O Hf O O O Hf O O O O O O Hf O O O O O Lu O Ag Ag Ag O O Ag O Ag Ag O Lu Lu O O O O Lu Lu O O Lu O", "tags": "010010111110011101101110100110101000000001110010011010100001000001101110212112121222212221121112211222222211111112221111121121121212121222221211111111111111111111111111", "positions_angstrom": [[6.782, 2.084, 7.517], [9.351, 8.177, 10.612], [2.41, 1.189, 8.315], [6.141, 0.869, 5.278], [3.946, 8.004, 13.381], [6.708, 7.78, 6.546], [4.698, 7.655, 11.976], [10.458, 2.002, 10.926], [10.21, 4.911, 9.781], [5.202, 10.626, 13.891], [3.528, 3.886, 12.816], [4.824, 8.987, 5.399], [7.979, 6.825, 6.964], [5.568, 2.565, 11.816], [4.703, 6.297, 9.647], [10.056, 3.31, 10.071], [10.348, 5.186, 8.199], [2.479, 0.504, 9.788], [8.36, 7.149, 9.857], [9.706, 1.882, 7.92], [1.453, 1.376, 10.729], [9.497, 6.806, 12.891], [0.16, 9.247, 12.637], [5.014, 4.557, 7.715], [5.305, 1.084, 11.207], [10.426, 5.354, 6.584], [1.465, 5.712, 6.132], [1.186, 9.273, 13.907], [2.107, 9.459, 9.396], [2.702, 5.34, 8.41], [0.655, 5.386, 10.963], [10.083, 3.88, 6.028], [10.293, 2.367, 12.489], [9.359, 0.531, 8.754], [7.016, 2.098, 5.905], [4.957, 0.007, 6.006], [5.346, 5.989, 5.456], [6.513, 0.741, 8.374], [1.21, 9.049, 8.038], [5.143, 7.518, 6.066], [9.977, 2.309, 6.374], [6.895, 7.305, 10.572], [9.436, 2.744, 15.97], [1.146, 0.296, 14.44], [9.336, 6.486, 6.089], [7.905, 10.429, 8.393], [3.838, 0.639, 10.655], [2.366, 6.455, 7.283], [0.948, 1.643, 6.039], [5.886, 0.117, 12.372], [6.219, 1.047, 9.896], [7.331, 5.355, 7.153], [1.038, 4.444, 14.035], [8.602, 1.874, 5.565], [4.076, 3.819, 10.194], [1.222, 7.476, 7.828], [6.362, 3.542, 5.504], [3.753, 7.246, 6.929], [2.174, 0.802, 6.719], [5.483, 6.64, 10.996], [5.979, 4.816, 6.434], [10.334, 9.829, 8.313], [5.356, 10.391, 7.603], [4.13, 4.898, 9.031], [1.809, 9.721, 6.69], [4.982, 8.983, 14.186], [4.673, 3.905, 11.739], [3.577, 0.885, 5.898], [9.44, 0.861, 10.345], [5.674, 5.235, 11.834], [9.436, 8.293, 12.227], [8.545, 7.534, 8.284], [8.483, 5.432, 22.391], [8.644, 4.317, 18.404], [3.231, 6.551, 22.688], [3.143, 9.293, 20.002], [10.23, 6.747, 20.567], [10.233, 1.3, 22.689], [6.709, 9.329, 20.408], [8.481, 7.958, 22.199], [2.577, 8.821, 13.175], [4.981, 3.968, 23.788], [4.973, 2.711, 22.204], [6.731, 7.924, 24.15], [3.231, 1.303, 22.689], [8.359, 9.468, 18.459], [6.733, 6.55, 22.682], [4.98, 9.217, 23.786], [3.234, 5.117, 24.217], [8.612, 6.842, 18.538], [10.199, 1.504, 20.572], [1.478, 7.958, 22.201], [8.437, 8.127, 20.081], [8.7, 4.576, 16.164], [5.089, 2.79, 20.019], [6.734, 5.116, 24.211], [1.479, 2.709, 22.206], [5.221, 9.533, 18.334], [6.728, 0.224, 18.906], [6.732, 1.3, 22.687], [10.232, 2.673, 24.159], [3.229, 7.925, 24.157], [6.731, -0.136, 24.214], [3.232, -0.134, 24.215], [4.981, 0.186, 22.395], [8.481, 2.708, 22.203], [4.692, 4.429, 18.961], [10.333, 5.514, 18.921], [8.496, 2.948, 20.044], [1.359, 2.76, 20.05], [4.958, 8.261, 19.987], [3.08, 5.552, 16.653], [10.297, 5.76, 16.679], [1.481, 9.213, 23.786], [8.482, 9.213, 23.784], [10.232, -0.137, 24.216], [1.738, 4.452, 19.025], [1.351, 7.059, 18.475], [8.078, 7.735, 15.695], [9.997, 0.274, 18.832], [10.346, 9.251, 20.09], [8.482, 0.183, 22.397], [3.233, 5.764, 18.525], [6.66, 5.502, 18.768], [10.231, 7.922, 24.154], [1.567, 8.132, 20.162], [3.228, 2.001, 20.459], [8.483, 3.966, 23.784], [6.719, 1.509, 20.566], [10.23, 5.116, 24.213], [6.781, 6.793, 20.471], [1.482, 3.965, 23.79], [5.463, 1.777, 18.343], [6.73, 2.676, 24.155], [10.195, 4.024, 20.341], [1.482, 0.182, 22.396], [1.484, 5.43, 22.397], [3.23, 2.675, 24.161], [10.234, 6.549, 22.684], [4.973, 7.96, 22.201], [5.063, 6.888, 18.497], [4.981, 5.434, 22.396], [8.419, 1.527, 18.584], [1.038, 1.649, 18.388], [1.733, 6.021, 15.15], [0.811, 8.113, 15.036], [5.191, 5.833, 15.524], [4.128, 2.19, 16.685], [6.16, 8.676, 16.413], [8.725, 5.584, 10.118], [2.354, 2.551, 15.684], [8.499, 0.612, 12.934], [6.179, 0.492, 15.12], [7.794, 1.616, 15.472], [3.1, 0.254, 18.26], [6.805, 4.045, 20.19], [9.804, 8.045, 16.737], [10.039, 4.678, 12.7], [8.071, 8.85, 12.898], [3.88, 0.993, 13.765], [3.216, 6.77, 20.506], [8.354, 4.968, 14.274], [7.565, 6.994, 13.885], [2.273, 2.401, 13.587], [10.615, 10.046, 17.094], [3.662, 6.691, 14.26], [0.672, 1.477, 16.171], [6.78, 5.101, 16.764]]}, "run_times": ["melt and quench of 2 cells with the learned potential PET-MAD, 64 runs (168 atoms): 2,308 to 5,326 s each on 4 vCPUs (AMD EPYC, Intel Xeon).", "r²SCAN relaxation, 125 runs (168 atoms): 147 to 1,434 s each on 16 vCPUs (AMD EPYC, Intel Xeon).", "HSE06 single point, 4 runs (168 atoms): 546 to 1,213 s each on 16 vCPUs (AMD EPYC, Intel Xeon)."]}